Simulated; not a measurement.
{"material": "rutile TiO₂ with 4 Al for Ti and 2 O vacancies in 12 formula units, with its cations in a quasi-random order, stress-free", "wanted": "its energy against competing phases", "series": ["rutile TiO₂ with n times 2 Al for Ti and 1 O vacancy, with its cations in a quasi-random order, stress-free: the share changes"], "method": "Plane-wave PAW DFT in VASP 6.6.1 (a patched build, r10), at 0 K and without spin, in a neutral periodic cell, Ti₈Al₄O₂₂. It has a cutoff of 600 eV, mostly the GW potentials, a correction for Pulay stress, and 8 k-points, moved a quarter of a step off Γ. Its cations' order is the one in that cell whose pair correlations are nearest to a random alloy's. The learned potential PET-MAD relaxed all 108 distinct arrangements of its vacancies. It then searched for distortions from 222 shaken starts, and PBEsol relaxed its lowest 6 minima and went on from the lowest. The arrangements had two searches, of which the second and longer favoured symmetric ones, and replaced the first only if PBEsol put it 3 meV per formula unit lower. As the cell repeats, its added Al atoms form endless sheets of sites under 4.7 Å apart. Each functional relaxed the atoms and the lattice itself, and went on downhill wherever a vibration at Γ was unstable, alone or with a strain, whose stiffness was taken from the learned potential. So only distortions with this cell's period were tried. Each other phase has its own search and relaxations, in a cell and on a k-mesh of its own. The α-PbO₂-type and corundum cells had no test of their vibrations in DFT. HSE06's energies are for the r²SCAN+rVV10 structures, as PBEsol's on a fine k-mesh plus the hybrid's change from it on a coarse one.", "definitions": "A formula unit is that of the undoped host, TiO₂, with its share of any added or missing atoms. Energies have no zero-point or thermal part, and no surfaces. A cell's framework is the bonds of the cations on Ti's sites, up to 1.3 times each one's mean length. The cell counts as its phase while it keeps most of the ideal framework's bonds, gains few others, and keeps roughly its shape, so it may be tilted, distorted, or rebuilt around a dopant. Coordinations are Hoppe's effective ones. Other compounds of these elements, which weren't tried, may lie lower.", "known_errors": ["Against measurements, where the first method is judged by marks that were set beforehand.", "The enthalpy from undoped rutile to anatase, brookite and α-PbO₂-type TiO₂, in r²SCAN+rVV10, PBEsol, the LDA and HSE06: 3 changes are off by 169%, 287%, 240% and 305% of their mean size (mark 50%); the sign is right in 0, 0, 0 and 0 of 3 (mark 100%). That misses.", "No energy of splitting has a check against measurements.", "Every method here puts undoped anatase, brookite and α-PbO₂-type TiO₂ below rutile, though all three are measured to lie above it.", "In four cases, finer k-meshes moved these energies by up to 1.5 meV per formula unit (6% of that difference), and HSE06's by up to 4 meV (1% of that one).", "A doped cell is one arrangement, and not an average over them. So the arrangement, and the cell's shape, can decide the sign of a change, and of a trend with the share.", "The learned potential slightly favours polar forms. Of the first 135 cells that were searched again from another seed, two ended lower, by 1 and 4 meV per formula unit. "], "doubts": ["Some of these results are doubtful; see the notes after them."], "a_formula_unit_could_split_into": {"rutile TiO₂": 0.667, "corundum Al₂O₃": 0.167}, "the anatase phase's energy over the rutile one's, in meV per formula unit": {"r²SCAN+rVV10": -88.6, "PBEsol": -120.9, "LDA": -83.5, "HSE06": -158.8, "methods_agree_on_the_sign": "yes"}, "the α-PbO₂-type phase's energy over the rutile one's, in meV per formula unit": {"r²SCAN+rVV10": -19.1, "PBEsol": -39.8, "LDA": -14.9, "HSE06": -54.2, "methods_agree_on_the_sign": "yes"}, "its energy over the compounds into which it could split, in meV per formula unit": {"r²SCAN+rVV10": 311.0, "PBEsol": 278.4, "LDA": 311.0, "HSE06": 266.7, "methods_agree_on_the_sign": "yes"}, "changes": {"from": "rutile TiO₂, stress-free", "the anatase phase's energy over the rutile one's, in meV per formula unit": {"r²SCAN+rVV10": -84.3, "PBEsol": -58.1, "LDA": -48.9, "HSE06": -67.5, "methods_agree_on_the_sign": "yes"}, "the α-PbO₂-type phase's energy over the rutile one's, in meV per formula unit": {"r²SCAN+rVV10": 7.5, "PBEsol": -17.4, "LDA": 13.6, "HSE06": -48.0, "methods_agree_on_the_sign": "no"}}, "each_phase_in_r²SCAN+rVV10": {"rutile": {"space_group": "Pm", "a_b_c_A": [4.532, 4.532, 2.935], "volume_per_formula_unit_A3": 30.1, "mean_bond_A_and_coordination": {"Al": [1.851, 4.9], "Ti": [1.93, 5.5]}, "framework's_bonds": {"ideal": 66, "lost": 0, "new": 0}, "largest_shift_from_an_ideal_site_A": 0.45, "HSE06_gap_eV": 3.73}, "anatase": {"space_group": "P1", "a_b_c_A": [3.796, 3.476, 10.014], "volume_per_formula_unit_A3": 32.76, "mean_bond_A_and_coordination": {"Ti": [1.905, 5.1], "Al": [1.832, 4.8]}, "framework's_bonds": {"ideal": 66, "lost": 2, "new": 0}, "largest_shift_from_an_ideal_site_A": 1.18, "HSE06_gap_eV": 4.76}, "α-PbO₂-type": {"space_group": "P1", "a_b_c_A": [4.866, 5.501, 4.932], "volume_per_formula_unit_A3": 31.74, "mean_bond_A_and_coordination": {"Ti": [1.891, 4.8], "Al": [1.811, 4.5]}, "framework's_bonds": {"ideal": 66, "lost": 8, "new": 4}, "largest_shift_from_an_ideal_site_A": 0.76, "HSE06_gap_eV": 4.8}, "rutile TiO₂": {"space_group": "P4_2/mnm", "a_b_c_A": [4.584, 4.584, 2.951], "volume_per_formula_unit_A3": 31.0, "mean_bond_A_and_coordination": {"Ti": [1.954, 6.0]}, "framework's_bonds": {"ideal": 48, "lost": 0, "new": 0}, "largest_shift_from_an_ideal_site_A": 0.0, "HSE06_gap_eV": 3.4}, "corundum Al₂O₃": {"space_group": "R-3c", "a_b_c_A": [4.75, 4.75, 12.963], "volume_per_formula_unit_A3": 42.21, "mean_bond_A_and_coordination": {"Al": [1.899, 5.8]}, "framework's_bonds": {"ideal": 24, "lost": 0, "new": 0}, "largest_shift_from_an_ideal_site_A": 0.0, "HSE06_gap_eV": 8.2}}, "notes_on_the_results": {"doubts": ["The α-PbO₂-type cell may be better seen as another phase, since in r²SCAN+rVV10 2 of its Ti's octahedra have twisted into trigonal prisms.", "The α-PbO₂-type cell is partly rebuilt, since its framework has 4 bonds that the ideal phase lacks."]}, "run_times": ["a search with the learned potential PET-MAD, 5 runs (10 to 34 atoms): 32 to 505 s each on 16 vCPUs (AMD EPYC, Intel Xeon).", "a search with the learned potential PET-MAD, 3 runs (34 atoms): 311 to 399 s each on 32 vCPUs (AMD EPYC).", "PBEsol relaxation in VASP, 14 runs (34 atoms): 142 to 705 s each on 32 vCPUs (AMD EPYC, Intel Xeon).", "PBEsol forces on displaced atoms in VASP, 23 runs (34 atoms): 661 to 1,897 s each on 32 vCPUs (AMD EPYC, Intel Xeon).", "r²SCAN+rVV10 relaxation in VASP, 4 runs (34 atoms): 710 to 1,890 s each on 32 vCPUs (AMD EPYC).", "PBEsol permittivity and Born charges by perturbation theory in VASP, 3 runs (34 atoms): 489 to 1,099 s each on 32 vCPUs (AMD EPYC).", "r²SCAN+rVV10 forces on displaced atoms in VASP, 16 runs (34 atoms): 722 to 1,349 s each on 32 vCPUs (AMD EPYC, Intel Xeon).", "r²SCAN+rVV10 relaxation under constant forces in VASP, 2 runs (34 atoms): 753 to 1,102 s each on 32 vCPUs (AMD EPYC).", "r²SCAN+rVV10 levels on a fine mesh in VASP (34 atoms): 556 s on 32 vCPUs (AMD EPYC).", "PBEsol relaxation under constant forces in VASP, 2 runs (34 atoms): 224 to 263 s each on 32 vCPUs (AMD EPYC).", "PBEsol levels on a fine mesh in VASP, 4 runs (34 atoms): 183 to 430 s each on 32 vCPUs (AMD EPYC, Intel Xeon).", "LDA relaxation in VASP, 3 runs (34 atoms): 212 to 799 s each on 32 vCPUs (AMD EPYC).", "LDA forces on displaced atoms in VASP, 11 runs (34 atoms): 81 to 1,127 s each on 32 vCPUs (AMD EPYC, Intel Xeon).", "LDA permittivity and Born charges by perturbation theory in VASP (34 atoms): 671 s on 32 vCPUs (Intel Xeon).", "LDA relaxation under constant forces in VASP, 2 runs (34 atoms): 140 to 220 s each on 32 vCPUs (AMD EPYC, Intel Xeon).", "LDA levels on a fine mesh in VASP (34 atoms): 345 s on 32 vCPUs (AMD EPYC).", "HSE06 single point in VASP, 5 runs (10 to 34 atoms): 59 to 1,505 s each on 32 vCPUs (AMD EPYC, Intel Xeon).", "dielectric-dependent hybrid single point in VASP (34 atoms): 1,159 s on 32 vCPUs (AMD EPYC).", "PBEsol relaxation in VASP, 6 runs (10 to 24 atoms): 11 to 577 s each on 16 vCPUs (AMD EPYC, Intel Xeon).", "PBEsol forces on displaced atoms in VASP, 8 runs (24 atoms): 512 to 931 s each on 16 vCPUs (AMD EPYC, Intel Xeon).", "r²SCAN+rVV10 relaxation in VASP, 2 runs (10 to 24 atoms): 203 to 1,492 s each on 16 vCPUs (AMD EPYC).", "PBEsol permittivity and Born charges by perturbation theory in VASP (24 atoms): 1,226 s on 16 vCPUs (AMD EPYC).", "r²SCAN+rVV10 forces on displaced atoms in VASP, 2 runs (24 atoms): 730 to 773 s each on 16 vCPUs (Intel Xeon).", "LDA relaxation in VASP, 2 runs (10 to 24 atoms): 18 to 877 s each on 16 vCPUs (AMD EPYC, Intel Xeon).", "LDA forces on displaced atoms in VASP (24 atoms): 286 s on 16 vCPUs (Intel Xeon).", "PBEsol levels on a fine mesh in VASP, 2 runs (10 to 24 atoms): 49 to 295 s each on 16 vCPUs (AMD EPYC, Intel Xeon)."]}